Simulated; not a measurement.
{"formula": "SrWON2", "space_group": "P1", "property": "point defect", "of": {"defect": "Ce on Sr's site", "site": ["Sr", "1a", 0.7432, 0.7678, 0.7451]}, "method": {"name": "HSE06 supercell at one k-point, with the atoms held where r²SCAN left them after a search in PBEsol, and corrected for its size", "program": "VASP 6.6.1, with our DFT code for the band gap and the permittivities, and pydefect 0.10.1 for the correction", "known_error": "Levels of a 4f shell weren't checked against measurement, but in r²SCAN Eu's lay 1.1 and 2.9 eV nearer the valence band, in two crystals, than an empirical model of spectra puts them."}, "notes": ["Where Ce has a partly filled d or f shell, its levels are less sure, since its structures and spins come from semilocal functionals, and a hybrid too can misplace such a shell. Spin–orbit coupling is left out, though it is strong in the f shell of Ce.", "Only the nearest neighbours are listed, so longer bonds may be left out."], "caution": "Some of these results are doubtful; see the notes after them.", "structure": {"cell": {"a": 5.613, "b": 5.664, "c": 9.802, "alpha": 74.53, "beta": 73.71, "gamma": 60.72}, "sites": [["Sr", "1a", 0, 0, 0], ["Sr", "1a", 0.2345, 0.2729, 0.2445], ["Sr", "1a", 0.4874, 0.5349, 0.4836], ["Sr", "1a", 0.7432, 0.7678, 0.7451], ["W", "1a", 0.1028, 0.1576, 0.6115], ["W", "1a", 0.386, 0.3946, 0.8575], ["W", "1a", 0.6352, 0.6164, 0.1075], ["W", "1a", 0.8409, 0.9211, 0.3731], ["O", "1a", 0.2469, 0.7507, 0.2658], ["O", "1a", 0.2693, 0.1867, 0.7797], ["O", "1a", 0.4949, 0.0039, 0.036], ["O", "1a", 0.773, 0.7159, 0.2675], ["N", "1a", 0.0091, 0.5044, 0.5214], ["N", "1a", 0.2609, 0.7146, 0.7431], ["N", "1a", 0.4762, 0.5272, 0.0013], ["N", "1a", 0.5114, 1.0057, 0.5053], ["N", "1a", 0.7396, 0.2472, 0.2466], ["N", "1a", 0.7596, 0.2258, 0.7665], ["N", "1a", 0.9836, 0.507, 1.0007], ["N", "1a", 0.9972, 0.029, 0.4967]], "relaxed_in": "r²SCAN", "starting_structure": "a calculated one from the Open Quantum Materials Database"}, "values": {"host_band_gap_eV": 1.41, "stable_charges": [2, 1, 0], "further_charges_may_be_stable": true, "transition_levels": [{"charges": "+2/+1", "above_valence_band_eV": 0.42, "below_conduction_band_eV": 0.99}, {"charges": "+1/0", "above_valence_band_eV": null, "below_conduction_band_eV": null}]}, "ground_state": {"method": "r²SCAN", "program": "our DFT code", "energy_above_hull_meV_per_atom": 0, "magnetic_order": "none"}, "notes_on_the_results": {"notes": ["Charges from +2 to 0 were calculated, in a supercell of 60 atoms whose images lie 9.7 Å apart. There, at one mean-value k-point, away from Γ, VASP relaxed 13 defect structures with PBEsol, and then, with r²SCAN, the best at each charge that the defect held. A relaxation stops, often at its first step in the second functional, once it is predicted to gain under 4 meV more in the first or 8 meV in the second, and that gain is counted. One that runs out of steps may have up to 50 meV left. The size correction (after Kumagai and Oba) uses a static permittivity of 26 to 74 by axis. Of three sites it is on the one that is lowest at a charge of +2, by 0.10 and 0.28 eV in PBEsol. Its other charges were started only there, and on another site its levels may differ. Of the four sites that Sr has, only three were calculated.", "VASP then ran HSE06 on three of the defect's structures and on the perfect cell, with the atoms held. Those are the states that were stable in r²SCAN or might become so, with any other spin that lay lowest in PBEsol but that neither of the two could hold, and the hybrid hasn't tested any other charge. The valence-band top is the perfect cell's highest level, moved by r²SCAN's step from its k-point to the true top, and the gap of 1.4 eV is HSE06's by our DFT code. These values leave out spin–orbit coupling, which narrows the ground state's gap by 0.02 eV.", "As the Fermi level rises through the gap, the defect's charge goes from +2 to +1, then 0. (+2/+1) lies 0.42 eV above the valence-band top and 0.99 eV below the conduction-band bottom. (+1/0) isn't settled: at a charge of 0, a further electron may well be held like the one before it, but this method can't show by how much. It isn't known whether the defect can turn negative.", "Counting from the valence-band top, the study from r²SCAN's energies, in the same gap, has (+2/+1) at 0.95 eV; (+1/0) not settled. That study's energy at a charge of +1 isn't plain r²SCAN's, whose self-interaction tends to spread a carrier. The trapped electron's energy is taken from its orbital, as calculated in the same structure without that carrier.", "At a charge of +2, it has 1 O at 2.37 Å and 9 N at 2.40 to 3.04 Å, where Sr had 1 O at 2.56 Å and 9 N at 2.64 to 2.98 Å. At a charge of +1, with one unpaired electron and 92% of the atoms' spin on one Ce, it has 1 O at 2.40 Å and 9 N at 2.47 to 3.04 Å, where Sr had 1 O at 2.56 Å and 9 N at 2.64 to 2.98 Å.", "With self-interaction taken out, the study in r²SCAN traps an electron 0.46 eV from the conduction-band bottom, at a charge of +1. Methods can differ by half an eV or more on such a carrier, even on one structure.", "The remaining notes are on the crystal's structure and ground state.", "At its size, the gap in r²SCAN is typically 20 to 40% too narrow, by our tests, and can be under half the real one."]}, "run_times": {"this_property": ["Our DFT code, r²SCAN single point (20 atoms, 32 k-points): 16 s on 4 vCPUs (AMD EPYC).", "Our DFT code, HSE06 single point with band energies (20 atoms, 75 k-points, bands at 1 k-point): 3.2 min on 32 vCPUs (AMD EPYC).", "Our DFT code, r²SCAN single point with band energies (20 atoms, 75 k-points, bands at 4 k-points): 12 s on 16 vCPUs (AMD EPYC).", "Our DFT code, r²SCAN DFPT Γ-point phonons, permittivity and Born charges with their ground state (20 atoms, 108 k-points, further k-points of its own for the field's response): 4.7 min on 16 vCPUs (AMD EPYC).", "pydefect, finite-size charge corrections, 18 runs: 2 to 4 s each on 4 vCPUs, summing to 40 s.", "Its runs, timed or not, include those on the perfect crystal, and the semilocal search for the defect's structures."]}}